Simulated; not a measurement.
{"formula": "YbPo", "space_group": "Fm-3m", "property": "optical response and colour of a metal", "method": {"name": "r²SCAN+rVV10", "program": "dft", "known_error": "In our tests on 21 metals, its reflectance near 633 nm missed the measured one by 4 percentage points in the median, but by 19 to 28 in copper, TiN and AuAl₂, and in an earlier test by 38 in VN."}, "notes": ["The spectrum is that of independent particles, without local fields or spin–orbit coupling. The free electrons' damping isn't calculated, but taken as 0.1 eV. The transitions between bands are smeared by 0.1 eV, and their lifetimes, which would smooth peaks and dips, are left out.", "A reflectance is a flat surface's at normal incidence, and the colour is that of its mirror reflection in daylight. They and ε are means over polarisations. The film is free-standing and has that mean ε, and the sunlight is AM1.5G. The sphere is far smaller than the wavelength, and a value for a range is a mean over photon energy. The dip is the lowest clear local minimum from 390 to 750 nm, and its place is only rough.", "Correlation, which makes the electrons of a narrow f band heavier, is left out, so the real plasma energies are probably lower. r²SCAN+rVV10 misplaces the f levels of Yb, so the transitions from or to them are unreliable.", "The remaining notes are on the crystal's structure and ground state.", "Nearly all the compounds of Po from which the hull is built are copies of like elements' compounds, so a missing competing phase is likelier than usual.", "r²SCAN binds trivalent Yb too weakly, by about 0.6 eV for each Yb atom beyond its usual error, and divalent YbCl₂ by 0.4, in our tests against measurement. It also puts Yb's filled 4f levels too high, which narrows the gap of a compound of divalent Yb or closes it."], "caution": "Some of these results are doubtful; see the notes after them.", "values": {"unscreened_plasma_energy_of_free_electrons_eV": null, "lowest_plasmon_eV": null, "interband_onset_eV": null, "reflectance_percent": {"450 nm": 28, "550 nm": 22, "633 nm": 21, "650 nm": 21}, "permittivity_at_633_nm": {"ε1": 6.4, "ε2": 2.5}, "dip_in_reflectance": {"wavelength_nm": 660, "reflectance_percent": 21}, "interband_ε2": {"0.5 eV": 10, "0.75 eV": 7.0, "1 eV": 5.4, "1.25 eV": 5.1, "1.5 eV": 5.2, "2 eV": 2.4, "3 eV": 4.1, "5 eV": 11}, "colour_CIELAB": {"L*": 55, "a*": 1, "b*": -9, "C*": 9}, "sunlight_absorbed_by_an_opaque_piece_percent": 74, "daylight_through_a_10_nm_film_percent": 73, "absorption_of_a_small_sphere_in_water_um2_per_um3": {"400 to 700 nm": 4.2, "700 to 1350 nm": 5.8}, "mean_interband_ε2_from_800_to_2500_nm": 6.2}, "structure": {"cell": {"a": 6.407}, "sites": [["Yb", "4a", 0, 0, 0], ["Po", "4b", 0.5, 0.5, 0.5]], "relaxed_in": "r²SCAN+rVV10", "starting_structure": "a measured one from the Crystallography Open Database"}, "ground_state": {"method": "r²SCAN+rVV10", "program": "dft", "energy_above_hull_meV_per_atom": 0, "magnetic_order": "none"}, "notes_on_the_results": {"notes": ["In this method it is a semimetal, whose few free carriers depend on how the Fermi level is smeared. Their plasma energy comes out about 1.1 eV, which is too rough to count as a value, and the plasmon gets none either.", "Up to 8 eV, the mean ε₂ of the transitions between bands has a local peak of 12 at 4.8 eV. It is already over 1 at 0.3 eV, the lowest energy that is looked at, so no onset is given.", "Between 0.5 and 5 eV, a small sphere of it in water absorbs with its most prominent peak at 1.59 eV, where its cross-section for each volume is 7.6 μm² per μm³ and ε is 5.5 + 4.6i. By 5 eV that cross-section has risen further, to 37. The sphere's plasmon needs ε₁ near −3.5 and a small ε₂.", "The remaining notes are on the crystal's structure and ground state.", "Its volume ends 6% smaller than in the measured structure from which it began, which is beyond the usual error.", "One compound that might be among its lowest competing phases, Yb₂Po₃ (structure by analogy, space group P2_1/m, with 30 atoms in its primitive cell), went uncalculated, so the energy above the hull may be too low.", "Spin–orbit coupling takes the ground state's density of states at the Fermi level from 0.28 to 4.67 per eV per atom. So large a change may come from a sharp peak, and is then unreliable."]}, "run_times": {"this_property": ["r²SCAN+rVV10 single point with independent-particle optics (2 atoms, 1,024 k-points, 24 empty bands): 85 s on 4 vCPUs (AMD EPYC)."]}}